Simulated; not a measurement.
{"formula": "PrAu2Si2", "space_group": "I4/mmm", "property": "Mössbauer parameters", "of": {"nucleus": "197Au"}, "method": {"name": "r²SCAN", "program": "our DFT code", "known_error": "Those of linear gold(I) were 11 to 38% too small, and those of square-planar gold(III) up to 1.9 mm/s off, most of all where the measured one is near zero."}, "notes": ["Spin–orbit coupling is left out, which can move the gradients at and beside Au. In our tests it moved some heavy elements' by next to nothing, and Bi's in Bi₂Se₃ by over half.", "The remaining notes are on the crystal's structure and ground state.", "Pr is calculated as trivalent, with its 4f electrons held in the core, so their moment and levels are left out. Its PAW file is pslibrary's, regenerated with an added f projector that was set by agreement with VASP.", "The ground state's values with spin–orbit coupling are our DFT code's without it, plus the changes that VASP finds in r²SCAN, since our DFT code can't add it with our PAW files that hold 4f electrons in the core."], "structure": {"cell": {"a": 4.329, "c": 10.248}, "sites": [["Pr", "2a", 0, 0, 0], ["Au", "4d", 0, 0.5, 0.25], ["Si", "4e", 0, 0, 0.3853]], "relaxed_in": "r²SCAN", "starting_structure": "a measured one from the Crystallography Open Database"}, "values": {"sites": {"Au": {"isomer_shift_mm_per_s": null, "quadrupole_splitting_mm_per_s": -1.26, "Vzz_1e21_V_per_m2": -11.9, "asymmetry": 0, "Vzz_axis": "along c"}}}, "ground_state": {"method": "r²SCAN", "program": "our DFT code", "energy_above_hull_meV_per_atom": 0, "magnetic_order_without_4f_moments": "none"}, "repeats": [{"of": "a Mössbauer calculation", "report": ["Where the record gives no value, any figure that this repeat has for it isn't a value either.", "Mössbauer parameters of ¹⁹⁷Au, by VASP in r²SCAN, for the crystal at rest and without moments. Every atom is held where it was in our DFT code's calculation of the quadrupole splitting.", "Au: quadrupole splitting −1.36 mm/s, from Vzz = −12.8 along c and η = 0.", "The isomer shift isn't repeated, since VASP gives no density at a nucleus.", "Vzz is in 10²¹ V/m², and the splitting is for Q = +547 mb.", "Spin–orbit coupling is left out, which can move the gradients at and beside Au.", "The number of sites follows from the structure, which the repeat holds, so it isn't checked.", "In our repeats of about 150 crystals, VASP's gradients of over 10²¹ V/m² at Os to Hg differed in size from those of our DFT code by a median 19%, and were the larger four times in five."]}], "notes_on_the_results": {"notes": ["The parameters are for atoms at rest. Velocities are for the γ ray of 77.3 keV. The splitting has the sign of eQVzz, for the ground level's tabulated quadrupole moment Q of +547 mb (Stone, IAEA, INDC(NDS)-0833, 2021).", "At Au the isomer shift comes out as +2.14 mm/s.", "By Löwdin's projections in our DFT code, Au's d orbitals hold 9.59 electrons, and dxy + dx²−y² − (dxz + dyz)/2 − dz² is +0.03, with z along the axis of Vzz. These counts move charge from anions to cations, so they compare only between sites with like neighbours, and to about 0.03 electron. A positive imbalance makes Vzz more positive, but uneven p orbitals, which aren't counted, often outweigh it.", "The isomer shift is against a source in Pt, from the density at the nucleus by a straight line that is fitted to the measured shifts of 12 sites. It misses those by nearly a fifth of their range, so the shift isn't given as a value. Any hyperfine field from the 4f moments of Pr is left out."]}, "run_times": {"this_property": ["Our DFT code, r²SCAN single point with electric field gradients (5 atoms, 4,096 k-points): 45 s on 4 vCPUs (Intel Xeon).", "Our DFT code, r²SCAN single point with electric field gradients on a coarser k-mesh as a check (5 atoms, 2,025 k-points): 34 s on 4 vCPUs (Intel Xeon).", "Our DFT code, r²SCAN single point (5 atoms, 972 k-points): 9 s on 4 vCPUs (AMD EPYC).", "Together these used 5.9 vCPU-minutes."]}}